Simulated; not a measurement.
{"formula": "Ba4AgIn", "space_group": "C2/c", "property": "relaxed structure and formation energy", "method": {"name": "r²SCAN", "program": "dft", "known_error": "On alloys and other crystals with few anions or none in our tests, it missed measured formation enthalpies by 0.05 eV per atom and volumes by 1.5% on average. Its competing phases and elements may have used any of our builds. Put on one zero, their energies agreed within 0.13 meV per atom in nine of ten, but about one magnetic run in fifty ended in another state."}, "notes": ["A learned potential took the relaxation's first steps, and DFT finished it. No distortion of lower symmetry was looked for, except any that an order of spins or orbitals brings, so the crystal may be unstable against one.", "The hull is built from a list of measured and predicted phases of these elements, in the same method. Most of those were relaxed by a learned potential and then loosely by DFT, which in a few left the potential's cell as it was.", "In our tests the cohesive energies of 22 transition metals missed by 0.4 eV per atom on average, and a compound carries its elements' errors in proportion.", "The states at the Fermi level are averaged over about 0.1 eV.", "A label such as Ba1 counts that element's sites, in the structure's order.", "The formation energy is relative to bcc Ba, fcc Ag and tetragonal In.", "r²SCAN can give a metal moments that are too large, or that the real one lacks, and can choose the wrong order."], "values": {"formation_energy_eV_per_atom": -0.267, "energy_above_hull_meV_per_atom": 59, "cohesive_energy_eV_per_atom": 2.5, "band_gap_eV": 0.0, "states_at_fermi_level_per_eV_per_atom": 0.86, "unenhanced_sommerfeld_coefficient_mJ_per_K2_per_mol_of_atoms": 2.03, "density_g_per_cm3": 4.51, "volume_Å3_per_atom": 47.34, "magnetic_order": "ferromagnetic", "kind_of_order_is_decided_in_this_method": true, "net_moment_μB_per_formula_unit": 0.07, "dimensions_of_bonding": 3, "is_polar": false, "nearest_neighbours_Å": {"Ba–Ag": 3.37, "Ba–In": 3.62}, "neighbours": {"Ba1": "2 In at 3.64 and 3.70 Å, 2 Ag at 3.67 and 3.78 Å and 7 Ba at 4.17 to 4.65 Å", "Ba2": "2 Ag at 3.37 and 3.51 Å, 2 In at 3.62 and 3.69 Å and 8 Ba at 4.17 to 4.65 Å", "Ag": "8 Ba at 3.37 to 3.78 Å", "In": "8 Ba at 3.62 to 3.70 Å"}, "shortest_distances_of_other_pairs_Å": {"Ag–Ag": 3.96}, "lowest_mixture_of_other_formulas": [{"formula": "Ba3In", "space_group": "P6_3/m", "share_of_atoms": 0.667, "formation_energy_eV_per_atom": -0.356, "structure_is_from": "OQMD"}, {"formula": "BaAg", "space_group": "Pnma", "share_of_atoms": 0.333, "formation_energy_eV_per_atom": -0.267, "structure_is_from": "the Materials Project"}], "energy_above_that_mixture_meV_per_atom": 59}, "structure": {"cell": {"a": 10.95, "b": 16.083, "c": 7.915, "beta": 125.41}, "sites": [["Ba", "8f", 0.1245, 0.1839, 0.0934], ["Ba", "8f", 0.2019, 0.4434, 0.278], ["Ag", "4e", 0, -0.0022, 0.25], ["In", "4e", 0, 0.6325, 0.25]], "relaxed_in": "r²SCAN", "before_relaxation": {"source": "a calculated one from the Alexandria database", "space_group": "C2/c", "cell": {"a": 10.991, "b": 16.014, "c": 7.829, "beta": 123.66}, "sites": [["Ba", "8f", 0.126, 0.1816, 0.0945], ["Ba", "8f", 0.1979, 0.4421, 0.272], ["Ag", "4e", 0, 0.0003, 0.25], ["In", "4e", 0, 0.6349, 0.25]]}}, "notes_on_the_results": {"notes": ["Another structure of this formula, one from Alexandria in space group P4/mmm, lies 21 meV per atom below the crystal. That structure has a formation energy of −0.288 eV per atom and 46.1 Å³ per atom, and is listed with 6 atoms in its primitive cell. On its own mesh of k-points, that structure's gap is zero in r²SCAN."]}, "run_times": {"relaxation_and_ground_state": ["The learned potential PET-MAD, first guess at the structure, which DFT may not use (12 atoms): 8 s on 4 vCPUs (AMD EPYC).", "r²SCAN single point, 2 runs (12 atoms): 21 s (60 k-points, light settings) and 2.7 min (3×3×3 k-mesh, spin-polarised) on 4 vCPUs (Intel Xeon).", "r²SCAN single point, 8 runs (12 atoms, 60 k-points, spin-polarised, light settings): 21 to 66 s each on 16 vCPUs (Intel Xeon), summing to 5.2 min.", "r²SCAN relaxation, 4 runs (12 atoms): from 30 s (75 k-points, 6 steps) to 1.7 min (75 k-points, spin-polarised, 7 steps) on 16 vCPUs (Intel Xeon), summing to 4.2 min.", "r²SCAN single point with band energies (12 atoms, 175 k-points, bands at 125 k-points, spin-polarised): 96 s on 16 vCPUs (Intel Xeon).", "Together these used 3.1 vCPU-hours."]}}